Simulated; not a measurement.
{"formula": "Y2Sn3Sb", "space_group": "I4_1/amd", "property": "Bader charges", "method": {"name": "r²SCAN, with Bader's analysis of the density", "program": "our DFT code", "known_error": "In our tests on over 100 crystals, our DFT code's and VASP's mean charges of an element differed by 0.01 e in the median, and by about 0.3 e at most, in perchlorates, where our DFT code's match a calculation with all the electrons."}, "notes": ["Sites are numbered by element in the order of the structure's list, and are given only where an element's atoms differ by 0.05 e or more.", "A Bader charge is not an oxidation state: in a salt it's usually smaller, and in an alloy it also counts how the atoms share the space.", "Our own script averages the atoms' charges, and gives any maximum of the density on a bond between two like atoms of a non-metal or metalloid to those atoms.", "Electrons between the atoms, as in an electride, count as an atom's unless the density has a maximum there.", "The values leave out spin–orbit coupling.", "The remaining notes are on the crystal's structure and ground state.", "r²SCAN puts grey tin, the reference for Sn, about 0.1 eV per atom too far below white tin, the metal (against the real difference in Mehl et al., arXiv:2010.07168). So a metal's formation energy can be about 0.1 eV too high for each Sn atom, as our fit to measured intermetallics also finds, with a wide scatter. That changes its energy above the hull only where elemental Sn is a competing phase."], "values": {"mean_charges_e": {"Y": 1.59, "Sn": -0.77, "Sb": -0.86}, "charges_of_unlike_sites_e": {"Sn1": -0.39, "Sn2": -0.96}, "mean_basin_volumes_Å3": {"Y": 17.1, "Sn": 31.3, "Sb": 32.0}}, "structure": {"origin_choice": 2, "cell": {"a": 4.353, "c": 33.82}, "sites": [["Y", "8e", 0, 0.25, 0.1973], ["Sn", "4a", 0, 0.75, 0.125], ["Sn", "8e", 0, 0.25, 0.0286], ["Sb", "4b", 0, 0.25, 0.375]], "relaxed_in": "r²SCAN", "starting_structure": "a calculated one, made by putting other elements into a structure from the Materials Project or the Crystallography Open Database and relaxing it with the learned potential PET-OMat"}, "ground_state": {"method": "r²SCAN", "program": "our DFT code", "energy_above_hull_meV_per_atom": 72, "magnetic_order": "none"}, "run_times": {"this_property": ["Our DFT code, r²SCAN single point with Bader charges (12 atoms, 256 k-points): 32 s on 4 vCPUs (AMD EPYC)."]}}